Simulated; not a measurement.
{"material": "amorphous Ta₇₁Ge₅Te₂₄ oxide", "family": "optical oxide films and glasses", "design": {"base": "Ta", "second": "Te", "second_percent": 24, "third": "Ge", "third_percent": 5, "fourth": null, "fourth_percent": 0}, "nominal_atomic_percent": {"Ge": 1.49, "O": 70.19, "Ta": 21.16, "Te": 7.15}, "method": "One cell of this glass, which learned potentials quenched from the melt and DFT then relaxed. One cell's values scatter about the glass's. Springs kept the hot anions from pairing. So fast a quench leaves more disorder than a real glass has, and the composition may really crystallise or unmix. VASP then calculated the cells in r²SCAN+rVV10 at one k-point, without spin. A cell counts as relaxed if no force is over 0.15 eV/Å. A learned potential proposes how the ions follow a strain or a field, and directions in which it slides are pinned. That can leave one cell's modulus a fifth too high. The moduli are Voigt's averages, an upper bound. Neighbours are counted within 1.32 times the cation's usual distance to its three nearest anions, and their means are over the cations. The mean bond length averages each kind of bond's median. The formation energy is from the elements' crystals and molecules, whose runs had their own cutoff and k-meshes, with no correction. The electrons' responses are plain r²SCAN's. The spectrum is of independent electrons on a finer mesh, with the empty bands raised by HSE06's shift. Tauc's line is fitted where α is 30,000 to 200,000 per cm, and no gap is given where it ends well below the cells' lowest transitions. The index is at 633 nm, from ε∞ in a finite field, with that spectrum's dispersion.", "check_against_measurements": {"summary": "Against measurements on dense films and bulk glasses of oxides and oxynitrides, this method's mean error, and its root-mean-square error in a change, were: density 1% low and 5% (45 cases); Young's modulus 18% low and 21% (29 cases); index 1% high and 3% (34 cases); dielectric constant κ 3% low and 37% (76 cases); Tauc gap 13% low and 23% (31 cases, and 1 with no value). Over amorphous materials of all sorts, they were 1% high and 2% for 50 bond lengths, and 1% high and 13% for 53 coordination numbers. No formation energy or thermal conductivity was compared.", "properties": {"density": {"bar": "met", "least_change_taken_as_resolved": "12%"}, "Young's modulus": {"bar": "missed, with an error in a change of 21% (23% among films), against a bar of 11% and 64% for predicting no change", "least_change_taken_as_resolved": "26%"}, "refractive index": {"bar": "missed, with an error in a change of 4.1% among films, against a bar of 3.5% and 19% for predicting no change", "least_change_taken_as_resolved": "7%"}, "dielectric constant κ": {"bar": "missed, with an error in a change of 37% (45% among films), against a bar of 15% and 90% for predicting no change", "least_change_taken_as_resolved": "57%"}, "Tauc gap": {"bar": "missed, with an error in a change of 23%, against a bar of 9% and 39% for predicting no change", "least_change_taken_as_resolved": "26%"}, "mean bond length": {"bar": "missed, with an error in a change of 2.7% among films, against a bar of 2% and 22% for predicting no change", "least_change_taken_as_resolved": "4%"}, "mean coordination number": {"bar": "missed, with an error in a change of 13% (15% among films), against a bar of 10% and 69% for predicting no change", "least_change_taken_as_resolved": "17%"}}}, "atoms_in_the_cell": {"Ge": 1, "O": 71, "Ta": 22, "Te": 7}, "density_g_per_cm3": 7.006, "youngs_modulus_gpa": 80.87, "mean_coordination": 5.367, "mean_bond_length_angstrom": 1.957, "formation_energy_ev_per_atom": -2.57, "static_dielectric_constant": 20.398, "refractive_index": 2.101, "tauc_gap_ev": 4.346, "bulk_modulus_gpa": 64.337, "shear_modulus_gpa": 31.333, "electronic_dielectric_constant": 4.221, "hse06_gap_between_levels_at_gamma_ev": 4.552, "failures": [], "structure_from_the_learned_potential": {"cubic_cell_side_angstrom": 11.39, "positions_angstrom": {"Ge": [[4.929, 6.392, 9.064]], "O": [[10.928, 10.835, 7.812], [10.507, 9.287, 5.358], [6.021, 5.512, 10.284], [8.576, 8.433, 10.655], [1.682, 3.674, 6.378], [7.445, 2.733, 11.065], [2.533, 10.757, 1.692], [11.288, 8.073, 3.01], [4.625, 5.411, 5.351], [0.768, 9.427, 0.463], [3.266, 7.047, 7.238], [0.055, 3.51, 1.18], [2.359, 9.832, 9.563], [8.697, 9.393, 7.614], [8.883, 3.919, 8.719], [11.257, 11.149, 10.535], [6.607, 10.72, 1.894], [1.546, 1.817, 2.396], [9.913, 7.136, 7.291], [1.727, 1.266, 11.165], [10.815, 2.011, 7.582], [4.839, 8.242, 5.327], [3.304, 3.798, 3.439], [3.303, 7.08, 3.407], [3.619, 5.223, 9.465], [8.485, 1.32, 8.143], [6.295, 3.463, 8.323], [5.667, 5.89, 7.569], [5.995, 3.444, 4.698], [4.214, 3.23, 6.789], [3.589, 9.677, 7.466], [11.007, 8.528, 9.391], [8.887, 2.201, 5.316], [10.164, 1.076, 1.506], [3.861, 6.542, 0.539], [1.627, 6.361, 5.292], [6.252, 10.387, 10.247], [5.515, 1.252, 0.731], [9.81, 9.758, 1.471], [2.155, 1.484, 4.981], [4.147, 7.935, 9.407], [4.344, 0.714, 6.162], [1.676, 7.152, 10.412], [10.372, 4.452, 6.66], [10.384, 2.15, 10.208], [3.083, 10.264, 4.66], [10.183, 5.972, 4.714], [0.525, 10.797, 3.491], [8.964, 10.674, 9.897], [2.929, 3.761, 0.734], [1.134, 8.816, 7.17], [6.019, 9.947, 7.83], [0.578, 4.069, 3.864], [5.423, 5.285, 2.456], [4.176, 0.614, 3.016], [6.263, 10.224, 5.015], [7.569, 7.168, 5.668], [8.467, 5.568, 10.678], [0.932, 4.741, 10.322], [1.018, 6.462, 8.167], [10.825, 7.379, 0.426], [6.318, 7.593, 3.006], [4.565, 9.003, 1.755], [7.796, 4.456, 6.366], [3.933, 10.756, 11.143], [6.753, 7.652, 9.338], [8.519, 8.929, 3.755], [7.724, 1.928, 2.481], [9.316, 0.011, 3.809], [1.445, 5.638, 1.562], [4.241, 0.679, 8.822]], "Ta": [[4.623, 7.146, 2.146], [2.222, 0.233, 3.513], [4.517, 10.263, 5.908], [3.537, 6.83, 5.394], [10.293, 9.429, 11.043], [4.729, 10.952, 1.564], [7.37, 4.013, 9.777], [6.901, 8.504, 4.505], [2.609, 5.268, 11.046], [7.461, 9.51, 9.025], [10.614, 9.044, 7.172], [4.494, 10.389, 9.195], [0.565, 4.858, 5.541], [11.368, 1.875, 0.365], [1.952, 10.788, 11.2], [9.219, 2.814, 7.084], [2.226, 8.047, 8.493], [1.69, 3.726, 2.314], [5.787, 4.259, 6.564], [9.042, 6.008, 6.102], [10.275, 9.701, 3.413], [10.103, 0.686, 8.94]], "Te": [[2.836, 1.927, 6.737], [1.018, 7.618, 1.545], [5.152, 3.498, 3.006], [7.321, 6.982, 11.087], [11.304, 6.365, 9.739], [9.445, 1.812, 3.412], [7.353, 0.872, 0.801]]}}, "structure_relaxed_by_dft": {"cubic_cell_side_angstrom": 11.297, "positions_angstrom": {"Ge": [[4.618, 6.35, 8.835]], "O": [[11.014, 10.731, 7.714], [10.505, 9.184, 5.274], [5.945, 5.627, 10.081], [8.686, 8.322, 10.343], [1.67, 3.504, 6.529], [7.361, 2.808, 11.032], [2.533, 10.781, 1.696], [11.194, 7.951, 2.945], [4.462, 5.374, 5.354], [0.936, 9.322, 0.347], [3.236, 6.869, 7.456], [11.186, 3.577, 1.358], [2.376, 9.974, 9.415], [8.695, 9.491, 7.364], [8.802, 3.953, 8.636], [11.276, 11.081, 10.419], [6.628, 10.64, 1.826], [1.41, 1.846, 2.482], [9.714, 7.13, 7.376], [1.717, 1.412, 11.138], [10.613, 2.006, 7.451], [4.861, 8.182, 5.397], [3.213, 3.768, 3.524], [3.29, 7.096, 3.482], [3.616, 4.981, 9.454], [8.384, 1.23, 8.162], [6.278, 3.368, 8.228], [5.635, 5.82, 7.501], [5.83, 3.408, 4.629], [4.121, 3.173, 6.814], [3.572, 9.581, 7.423], [0.0, 8.47, 9.107], [8.582, 2.036, 5.274], [10.043, 1.088, 1.502], [3.72, 6.494, 0.543], [1.646, 6.291, 5.299], [6.311, 10.372, 10.097], [5.491, 1.252, 0.694], [9.828, 9.696, 1.362], [2.133, 1.452, 5.055], [4.109, 7.966, 9.44], [4.351, 0.733, 6.155], [1.699, 6.868, 9.923], [10.099, 4.276, 6.454], [10.304, 2.162, 10.138], [3.129, 10.19, 4.634], [10.132, 6.136, 4.824], [0.562, 10.673, 3.454], [9.036, 10.564, 9.763], [2.884, 3.686, 0.869], [1.225, 8.485, 6.901], [5.993, 10.014, 7.661], [0.55, 4.094, 4.096], [5.267, 5.217, 2.419], [4.164, 0.7, 3.028], [6.25, 10.179, 4.853], [7.454, 7.1, 5.628], [8.358, 5.587, 10.566], [0.877, 4.542, 10.29], [0.671, 5.739, 7.745], [10.869, 7.343, 0.323], [6.277, 7.466, 2.946], [4.53, 8.962, 1.794], [7.649, 4.363, 6.259], [3.959, 10.634, 11.065], [6.803, 7.728, 9.04], [8.492, 8.776, 3.663], [7.624, 1.898, 2.461], [9.234, 11.272, 3.759], [1.379, 5.591, 1.593], [4.224, 0.754, 8.776]], "Ta": [[4.544, 7.085, 2.158], [2.223, 0.274, 3.552], [4.598, 10.2, 5.87], [3.454, 6.837, 5.496], [10.333, 9.314, 10.915], [4.738, 10.898, 1.588], [7.268, 4.05, 9.699], [6.856, 8.413, 4.424], [2.608, 5.102, 11.03], [7.516, 9.534, 8.832], [10.593, 8.954, 7.117], [4.54, 10.362, 9.11], [0.603, 4.837, 5.923], [11.25, 1.993, 0.444], [1.982, 10.848, 11.146], [8.906, 2.739, 7.026], [2.17, 8.268, 8.506], [1.517, 3.772, 2.543], [5.676, 4.195, 6.489], [8.936, 5.972, 6.121], [10.225, 9.601, 3.398], [10.135, 0.712, 8.836]], "Te": [[2.821, 1.816, 6.824], [1.054, 7.549, 1.539], [4.99, 3.428, 2.944], [7.226, 7.049, 10.804], [11.239, 6.03, 9.458], [9.299, 1.793, 3.439], [7.34, 0.904, 0.75]]}}, "run_times": ["melt and quench on the learned potential PET-MAD-S 1.6 (with VASP's single points, to correct its pressure), 6 runs (97 to 104 atoms): 4,640 to 14,236 s each on 4 vCPUs (Intel Xeon).", "r²SCAN+rVV10 relaxation in VASP, 6 runs (97 to 104 atoms): 920 to 3,133 s each on 16 vCPUs (AMD EPYC, Intel Xeon).", "r²SCAN response to a field in VASP, 4 runs (97 to 101 atoms): 2,239 to 4,932 s each on 16 vCPUs (AMD EPYC).", "r²SCAN+rVV10 force constants in VASP, 4 runs (97 to 101 atoms): 1,200 to 1,359 s each on 16 vCPUs (AMD EPYC, Intel Xeon).", "r²SCAN+rVV10 elastic constants in VASP, 6 runs (97 to 104 atoms): 1,432 to 3,602 s each on 16 vCPUs (AMD EPYC, Intel Xeon).", "HSE06 levels in VASP, 4 runs (97 to 101 atoms): 264 to 399 s each on 16 vCPUs (AMD EPYC).", "r²SCAN optical spectrum in VASP, 4 runs (97 to 101 atoms): 607 to 1,563 s each on 16 vCPUs (AMD EPYC).", "r²SCAN response to a field in VASP (again, by damped steps, as the Born charges had missed their sum rule), 2 runs (97 to 101 atoms): 4,685 to 6,623 s each on 16 vCPUs (AMD EPYC)."]}